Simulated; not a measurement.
{"step": "CoCp(CO)2* → CoCp(CO)* + CO*", "covered_by": "CH3*, 8 in the cell, or 5.1 a nm²", "abbreviations": {"Cp": "cyclopentadienyl, C5H5"}, "face": "CoSi(100)", "about": "Part of a network of reactions for the thermal atomic layer deposition of CoSi on itself. The slab was cut from the crystal at rev-vdW-DF2's lattice (a = 4.419 Å), and is 7.5 Å thick, with its lowest 50% of atoms held and Co and Si outermost. In rev-vdW-DF2 it had the lowest surface energy, by only 1 to 3%, of 29 endings of 6 low-index faces that aren't polar, each in its smallest cell, at chemical potentials midway between those of the film's equilibria with its two neighbouring solids. In rev-vdW-DF2's tests of this slab with Cl, CO and an adatom, a finer k-mesh than the energies' moved an energy of adsorption by up to 0.008 eV (0.5%), a wider cell (where the site was the same) by 0.005 eV (0.3%), and more held layers by 0.01 eV (0.7%), where the percentages are of those energies' mean size. The clean slab has no moment in rev-vdW-DF2, but r²SCAN+rVV10 has a magnetic state that is 20 meV an atom lower, which isn't used.", "method": "Plane-wave PAW DFT in our DFT code. rev-vdW-DF2 made the structures and vibrations, from starts that learned potentials proposed, and r²SCAN+rVV10, optB88-vdW and RPBE are single points on those structures. optB88-vdW is close kin to rev-vdW-DF2, so their agreement shows little. RPBE has no dispersion, so it binds large fragments too weakly, to the slab and to each other. A star marks what is adsorbed. Energies are electronic, with no zero-point energy unless they say so. PET-MAD ran with D3 dispersion. The slab is Co64Si64, with its lowest 64 atoms held, in a cell of 1.56 nm² by 25 Å, with a dipole correction. Its k-mesh is 2×2 shifted for structures and 2×2 shifted for energies, which are extrapolated from a Gaussian smearing of 0.2 eV. Each energy had a search for lower electronic states. rev-vdW-DF2's also tested for a magnet, and the other methods have spin only where it found one. In a bond or a structure the slab's atoms are marked (s) and the layer's (l), and z is from the slab's highest atom under the layer alone. Atoms count as bonded within 1.22 times the sum of their covalent radii plus 0.1 Å, and hollows of different stacking aren't told apart. Wavenumbers are with the slab held still, so by the reduced mass the stretch of a bond to one of its atoms is too low, by up to about half where that atom is much the lighter. The layer is held still too, so the stretch of a heavy atom's bond to one of its light atoms can be several times too low. The layer's copies are spectators, and whatever the equation names is added to them. Every structure has that same count, which stay whole on the slab but are arranged anew, and its energy is taken against the layer alone, as its own search arranged it, which needn't be the lowest way. What is added can squeeze the spectators into the rest of a small cell, which can cost more than on a wide face at this coverage. Only a metal atom that is added, bare or in a complex, may bond to spectators, and not if one of its ligands is their like. Any other bond to one counts as another species, and so as another step. Whether such a layer would form, or last at a process's temperature, isn't tested here. Each reactant and product is at its lowest found, in a cell of its own with the whole layer. But CoCp(CO)2* was sought by landing the free molecule, so a lower form may lie behind a barrier. A path may pass through such a form, and the values still count from the given one.", "the_layer_alone_in_rev-vdW-DF2": {"copies_by_their_bonds": {"C to 1 Co and 1 Si; H to 1 Co": 8}}, "search": "The learned potential PET-MAD began 18 scans and 40 guesses with the bonds half made, tried tops in 112 further arrangements of the spectators, and refined the lowest. DFT tried 3 of its lowest paths, and a lower one may exist. Moves between sites, of the spectators too, are taken to be faster than the step.", "known_errors": ["Against 15 barriers of small molecules on Ru, Rh, Ir and NiAl, derived from measurements (three are those of functionals that match molecular beams, one of them RPBE), the mean absolute error was 0.41 eV (46% of the mean size) in rev-vdW-DF2, 0.50 (55%) in r²SCAN+rVV10, 0.35 (39%) in optB88-vdW and 0.16 (18%) in RPBE. On average rev-vdW-DF2 put the 7 from the gas 0.56 eV (77%) too low, the 5 splittings on the surface 0.29 eV (31%) too low and the 3 recombinations 0.28 eV (22%) too high. In rev-vdW-DF2, 29 differences between them of over 0.2 eV (0.87 on average) were 58% off, and 86% had the right sign. So rev-vdW-DF2 missed our pass mark (0.2 eV and 25%, with differences under 50% off and 85% right in sign). RPBE met it. Trends between faces are barely tested. No measured case had a halogen, a precursor or a large ligand, or was on Mo or a silicide.", "In all 26 whole reactions that were checked against tabulated enthalpies (of metal halides, carbonyls and RuO₄), all four methods put the way from the gaseous precursor to the film too far uphill, by a mean 1.6 to 1.9 eV a molecule (47% to 57% of the mean size). Their spread doesn't show this error, and how it's shared among the steps is unknown.", "That check is of clean faces. Among spectators only two values were checked, water's binding among O on Ru and CO's barrier to burning among O on Rh (with 0.44 of a layer, against the measured 0.5), and the mean absolute error was 0.18 eV (20% of the mean size) in rev-vdW-DF2, 0.33 (37%) in r²SCAN+rVV10, 0.18 (21%) in optB88-vdW and 0.27 (30%) in RPBE. These are too few for a pass.", "A lower arrangement may exist. A fragment that is no step's reactant has seldom had such a start.", "Of 161 random states and tops on covered faces, a search twice as long from another seed found one lower by over 0.1 eV for 29 (18%), by 1.12 eV at most, and only a higher one for 25. It found one for 1 of the 2 that had none.", "In 14 random cases with no spin in the narrower cells, VASP's r²SCAN+rVV10 gave the saddles' heights over their two ends within 0.008 eV of this program's on average (1.0% of their mean size), and 0.04 eV at worst."], "outcome": "The top is a saddle that was converged on DFT's forces, with a negative curvature along its mode. DFT relaxations from its two sides gave the structures before and after it. Those could stop at 0.05 eV/Å, so either may be a shelf and no true minimum.", "top_above_the_reactants_eV": {"covered": {"r²SCAN+rVV10": 1.03, "optB88-vdW": 1.08, "RPBE": 1.18}, "clean": {"rev-vdW-DF2": 0.24, "r²SCAN+rVV10": 0.32, "optB88-vdW": 0.36, "RPBE": 0.53}}, "top_above_the_free_molecule_eV": {"covered": {"r²SCAN+rVV10": -0.85, "optB88-vdW": -0.92, "RPBE": 1.42, "signs": "differ, but only by RPBE's"}, "clean": {"rev-vdW-DF2": -1.98, "r²SCAN+rVV10": -2.18, "optB88-vdW": -1.91, "RPBE": -0.26}}, "rise_of_the_top_from_the_clean_face_eV": {"r²SCAN+rVV10": 1.33, "optB88-vdW": 1.0, "RPBE": 1.68, "signs": "agree"}, "entrance": "PET-MAD pressed the molecule through the layer onto the slab and lifted it off in several ways, and DFT relaxed only the highest point of the lowest one or two, with the height of its centre held and springs that keep its bonds from stretching far, which can raise it. A point whose layer then moved by over 0.8 Å is passed over, so the easiest way in may be lower. It lay 3.9 Å from the slab, and at -0.02 eV against the free molecule in rev-vdW-DF2. So no clear barrier over the gas was seen, but the potential may hide one further in. The layer moved by up to 0.6 Å in that relaxation, so a point further in may lie higher.", "rates": {"about": "By transition-state theory, at kT/h over the highest in free energy of the top and the two sides, with no tunnelling, diffusion or count of equivalent paths. Where two fragments meet, a constant is per site, and is to be multiplied by both coverages. The adsorbate's atoms vibrate harmonically on a rigid slab, with imaginary modes and those under 50 cm⁻¹ raised to that, which understates the entropy of what is loosely bound. They leave out the layer's own vibrations and the entropy of its arrangements. The products apart have no energy here, so no rise to them is counted.", "°C": [200, 300, 400], "forward": {"rev-vdW-DF2_zero_point_change_to_the_top_eV": -0.08, "rev-vdW-DF2_prefactor_over_the_top_at_300_°C_per_s": "1.2e+13", "log10_rate_constant_per_s": {"rev-vdW-DF2": [3.2, 5.0, 6.2], "r²SCAN+rVV10": [3.0, 4.8, 6.1], "optB88-vdW": [2.4, 4.3, 5.7], "RPBE": [1.3, 3.4, 4.9], "range": [1.9, 1.6, 1.3], "range_without_RPBE": [0.8, 0.7, 0.5]}}, "from_the_gas": {"about": "Of an ideal gas that is trapped at every collision, and then either leaves or takes this step, on 15 sites a nm². It assumes a free way to where the path begins, which may be a ready hole in the layer, so the real chance may be orders of magnitude lower.", "collisions_per_site_and_s_at_10_Pa": [6000.0, 5500.0, 5000.0], "log10_chance_per_collision_if_the_way_in_is_free": {"rev-vdW-DF2": [0.0, -0.1, -0.3], "r²SCAN+rVV10": [0.0, 0.0, -0.1], "optB88-vdW": [0.0, 0.0, 0.0], "RPBE": [-20.9, -18.2, -16.2], "range": [20.9, 18.2, 16.2], "range_without_RPBE": [0.0, 0.1, 0.3]}}}, "in_rev-vdW-DF2": {"apart": {"CoCp(CO)2*": "Co to 1 Co and 1 Si; C to 1 Co"}, "along_the_path": {"before": {"eV_against_the_top_on_the_structures_mesh": -0.98, "parting_Co1–C14_Å": 2.05, "bonded": "Co to 1 Co and 1 Si; C to 1 Co"}, "top": {"eV_against_the_top_on_the_structures_mesh": 0.0, "parting_Co1–C14_Å": 2.97, "bonded": "Co to 1 Co and 2 Si; C to 1 Co (×2); H to 1 Co"}, "after": {"eV_against_the_top_on_the_structures_mesh": -0.1, "parting_Co1–C14_Å": 3.07, "bonded": "Co to 3 Co and 2 Si; C to 1 Co (×2); H to 1 Co"}}, "at_the_top": {"bonds_to_the_slab_Å": {"Co1–Si(s)": [2.29, 2.5], "Co1–Co(s)": [2.63], "C2–Co(s)": [2.33], "H3–Co(s)": [1.77], "C14–Co(s)": [1.73]}, "own_bonds_Å": {"Co1–C2": 2.07, "Co1–C4": 2.13, "C2–C4": 1.45, "C4–C6": 1.44, "C6–C8": 1.4, "Co1–C10": 2.34, "C2–C10": 1.43, "C8–C10": 1.42, "Co1–C12": 1.73, "C12–O13": 1.17, "C14–O15": 1.17}, "bader_charge_e": -0.57, "bader_charges_e": {"Co1": 0.28, "C2": -0.22, "C4": -0.12, "C6": -0.04, "C8": -0.04, "C10": -0.1, "C12": 0.83, "O13": -1.12, "C14": 0.84, "O15": -1.14}, "work_function_eV": {"the_layer_alone": 3.96, "with_it": 4.23}, "wavenumbers_cm-1": "158i 54 71 99 106 117 139 141 150 157 177 216 335 409 421 451 459 468 537 545 597 730 770 790 799 825 877 885 980 1023 1034 1100 1111 1207 1297 1322 1385 1421 1905 1934 2600 3124 3140 3165 3190", "to_the_nearest_spectators_Å": ["H5–H(l) 1.88", "H11–H(l) 2.01", "O15–H(l) 2.35"], "structure_Å": "Co1 0.00 0.00 1.50; C2 -1.83 -0.73 2.14; H3 -2.65 -1.35 1.66; C4 -0.81 -1.28 3.00; H5 -0.47 -2.31 3.03; C6 -0.52 -0.31 4.01; H7 0.19 -0.44 4.82; C8 -1.22 0.87 3.71; H9 -1.14 1.82 4.24; C10 -2.00 0.63 2.55; H11 -2.66 1.34 2.06; C12 1.52 0.26 2.29; O13 2.47 0.44 2.94; C14 0.84 2.84 1.55; O15 0.96 3.40 2.57; Si(s) -1.03 0.55 -0.71; Si(s) 1.63 -0.20 -0.10; Co(s) 0.63 2.07 0.01; Co(s) -2.41 -1.13 -0.08; H(l) -1.36 -3.92 2.63; H(l) -4.53 2.07 2.22; H(l) -1.30 3.98 2.32"}}, "notes": ["In RPBE the reactant lies above the free molecule at this structure, so barriers and rates from that state mean little there."], "run_times": ["a search for a fragment's layers with the learned potential PET-MAD (224 atoms): 8,632 s on 16 vCPUs (AMD EPYC).", "anneals by molecular dynamics, and relaxations with a learned potential, and not DFT (160 atoms): 104 s on one shared H100.", "relaxations with a learned potential, and not DFT (160 atoms): 1 s on one shared H100.", "rev-vdW-DF2 relaxation of a slab in our DFT code, 4 runs (160 atoms): 235 to 593 s each on 16 vCPUs (Intel Xeon).", "rev-vdW-DF2 single point on a slab in our DFT code, with a search for lower electronic states, 3 runs (160 to 175 atoms): 53 to 5,183 s each on 16 vCPUs (AMD EPYC, Intel Xeon).", "a search for a fragment's poses with the learned potential PET-MAD (143 atoms): 3,022 s on 16 vCPUs (AMD EPYC).", "a search for a step's saddles with the learned potential PET-MAD, 2 runs (143 to 175 atoms): 3,346 to 4,729 s each on 16 vCPUs (AMD EPYC).", "a search for a fragment's poses among spectators with the learned potential PET-MAD (175 atoms): 1,807 s on 16 vCPUs (AMD EPYC).", "rev-vdW-DF2 search for a saddle and its ends in our DFT code, with the learned potential PET-MAD choosing the steps (175 atoms): 4,391 s on 16 vCPUs (Intel Xeon).", "r²SCAN+rVV10 single point on a slab in our DFT code, with a search for lower electronic states, 2 runs (160 to 175 atoms): 225 to 292 s each on 16 vCPUs (AMD EPYC).", "optB88-vdW single point on a slab in our DFT code, with a search for lower electronic states, 2 runs (160 to 175 atoms): 62 to 102 s each on 16 vCPUs (AMD EPYC, Intel Xeon).", "RPBE single point on a slab in our DFT code, with a search for lower electronic states, 2 runs (160 to 175 atoms): 51 to 97 s each on 16 vCPUs (AMD EPYC, Intel Xeon).", "rev-vdW-DF2 force constants of an adsorbate by finite differences in our DFT code, 3 runs (175 atoms): 878 to 1,756 s each on 16 vCPUs (AMD EPYC, Intel Xeon)."]}